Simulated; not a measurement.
{"formula": "SnTe", "space_group": "Fm-3m", "property": "the band gap in LAK, TASK, mTASK or HLE17, semilocal stand-ins for a hybrid", "method": {"name": "a meta-GGA made for gaps, starting from the crystal as relaxed in r²SCAN+rVV10", "program": "VASP 6.6.1", "settings": {"functional": "HLE17"}, "run_in": "HLE17", "in_general": "Each meta-GGA is self-consistent on the ground state's structure and magnetic order, without spin–orbit coupling. In our tests against measured gaps, mean errors for s–p semiconductors and wide-gap insulators were: TASK +0.1 and −0.5 eV, mTASK +0.4 and +0.5, LAK −0.2 and −2.4, HLE17 −0.3 and −1.7, and r²SCAN −0.6 and −2.5. All were low for oxides with empty d shells, and TASK averaged −0.7 in oxides and fluorides. VASP gives the levels, and our own scripts find the band edges. Any check in GPAW calls Libxc through a wrapper of our own for LAK and HLE17, and makes some of its PAW files afresh.", "caveats": ["HLE17's authors scaled its exchange and correlation empirically, partly to match semiconductors' measured band gaps, and this crystal may have been among those used."]}, "values": {"band_gap_in_HLE17_in_eV": 0.58, "excess_of_the_least_direct_gap_over_the_band_gap_in_HLE17_in_eV": 0}, "structure": {"cell": {"a": 6.33}, "sites": [["Sn", "4a", 0, 0, 0], ["Te", "4b", 0.5, 0.5, 0.5]], "relaxed_in": "r²SCAN+rVV10", "starting_structure": "a measured one from the Crystallography Open Database"}, "notes_on_the_results": {"notes": ["Band gap in HLE17, by VASP, on the structure that r²SCAN+rVV10 gave: 0.58 eV, direct, at L.", "Band gap in r²SCAN+rVV10 itself, by our DFT code in the ground state: none, or under 0.05 eV, as the valence and conduction bands touch or nearly do. Both edges are at L. The bands cross or nearly do, for instance at L."]}, "run_times": {"this_calculation": ["VASP, HLE17 ground state and band-edge search (2 atoms, 7×7×7 k-mesh): 30 s on 16 vCPUs (AMD EPYC)."]}}